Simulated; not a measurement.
{"formula": "La2YB10O19", "space_group": "C2", "property": "piezoelectric response", "method": {"name": "PBEsol, from the Berry phases and stresses of strained cells, the Born charges and the vibrations at Γ, at 0 K, in its magnetic order", "program": "dft", "known_error": "In our tests of r²SCAN on three crystals like wurtzite, d₃₃ was 2 to 20% from the measured one, and a soft crystal's coefficients, or those whose electrons' and atoms' parts largely cancel, can be much further off; none of those tests was on a magnet or was in PBEsol."}, "notes": ["The coefficients are the independent ones of one domain, in Voigt's notation, with x along a and y in the plane of a and b. e is for a held strain, and d for a free crystal. Both change sign in the inverted crystal.", "HSE06, or a U, can also open a gap in a crystal that is really a metal, and an insulator's response then doesn't apply to it.", "The remaining notes are on the crystal's structure and ground state.", "Without a U, r²SCAN can turn an insulating oxide or halide with moments into a metal.", "r²SCAN can give a metal moments that are too large, or that the real one lacks, and can choose the wrong order."], "caution": "Some of these results are doubtful; see the notes after them.", "values": {"largest_longitudinal_e_C_per_m2": 0.37, "largest_longitudinal_d_pC_per_N": 2.2, "largest_shear_d_pC_per_N": 4.9, "size_of_hydrostatic_d_pC_per_N": 1.2, "largest_longitudinal_g_mV_m_per_N": 26.4, "largest_thickness_coupling_k2_percent": 0.7, "largest_shear_thickness_coupling_k2_percent": 0.9, "largest_clamped_film_e31f_C_per_m2": 0.2, "largest_harvesting_figure_GPa": 0.47, "e_C_per_m2": {"e14": -0.1, "e16": 0.06, "e21": 0.06, "e22": 0.37, "e23": 0.04, "e25": 0.0, "e34": 0.14, "e36": -0.02}, "d_pC_per_N": {"d14": -3.1, "d16": 0.7, "d21": -0.2, "d22": 1.6, "d23": -0.1, "d25": -0.1, "d34": 4.2, "d36": -0.2}, "elastic_constants_GPa": {"C11": 259, "C12": 83.5, "C13": 89.7, "C22": 256, "C23": 66.7, "C33": 282, "C44": 33.3, "C55": 65.4, "C66": 82.0, "C15": 9.2, "C25": 9.0, "C35": 29.9, "C46": 0.5}}, "structure": {"cell": {"a": 11.077, "b": 6.58, "c": 9.152, "beta": 91.1}, "sites": [["La", "4c", 0.1613, 0, 0.6399], ["Y", "2a", 0, 0.178, 0], ["B", "4c", 0.0407, 0.679, 0.3337], ["B", "4c", 0.068, 0.3107, 0.3753], ["B", "4c", 0.1121, 0.4412, 0.7715], ["B", "4c", 0.1768, 0.9937, 0.2934], ["B", "4c", 0.2376, 0.9883, 0.0284], ["O", "2b", 0, 0.2393, 0.5], ["O", "4c", 0.013, 0.2916, 0.7556], ["O", "4c", 0.0737, 0.8781, 0.3601], ["O", "4c", 0.0698, 0.6467, 0.7281], ["O", "4c", 0.1104, 0.5244, 0.3865], ["O", "4c", 0.1537, 0.0229, 0.1377], ["O", "4c", 0.1453, 0.4393, 0.9295], ["O", "4c", 0.1787, 0.1905, 0.3683], ["O", "4c", 0.1955, 0.014, 0.8921], ["O", "4c", 0.2133, 0.3803, 0.6823]], "relaxed_in": "r²SCAN", "starting_structure": "a guess, made by putting other elements into another crystal's structure, and relaxing or resizing it with learned potentials"}, "ground_state": {"method": "r²SCAN", "program": "dft", "energy_above_hull_meV_per_atom": 66, "magnetic_order": "ferromagnetic", "kind_of_order_is_decided_in_this_method": false}, "notes_on_the_results": {"notes": ["In r²SCAN the gap is under 0.3 eV, so the crystal was relaxed again in PBEsol. These results are for that crystal, and the structure that is given is the one from which it began. The new cell is 2.8% smaller, and its gap on the k-mesh is 1.08 eV. Part of any difference from a crystal whose values are in another functional is then the functional's.", "The longitudinal e is largest in size along b, at +0.37 C/m². Of that, −0.27 comes from the electrons with the atoms held, and +0.64 from the atoms' shifts.", "A plate's most nearly longitudinal thickness vibration has a coupling k² of up to 0.7%, with the plate's normal along b. Along it, the static permittivity with the cell held is 9.2, and the stiffness against stretching is 256 GPa. A shear thickness vibration's k² is up to 0.9%, with the normal along (x, y, z) = (−0.26, 0.00, 0.96). Its motion is along (x, y, z) = (0.00, 1.00, 0.00), with an e of 0.17 C/m² in size and a stiffness at zero field of 36.4 GPa. The static permittivity along that normal is 9.8.", "In a film that its substrate holds in the plane, the transverse coefficient e₃₁,f, which is the charge on its faces for a stretch in the plane, is up to 0.20 C/m² in size, with the film's normal along (x, y, z) = (−0.55, 0.39, 0.74). With that normal, e₃₁,f is −0.20 C/m² for a stretch along (x, y, z) = (−0.29, 0.74, −0.61), against +0.03 for one across that. Of the −0.20, +0.10 comes from the electrons with the atoms held, and −0.30 from the atoms' shifts, to which the vibration at 155 cm⁻¹ (52% O, 28% Y and 11% B, by kinetic energy) gives −0.37. The harvesting figure e₃₁,f²/ε is up to 0.47 GPa, with the normal along (x, y, z) = (−0.55, 0.40, 0.74), where the film's relative permittivity is 9.9.", "In size, the largest longitudinal d is 2.2 pC/N, along (x, y, z) = (−0.26, 0.70, 0.66). The largest voltage coefficient g of a plate with electrodes on its faces, which is d over the free crystal's permittivity, both along its normal, is 26.4 mV m/N, along (x, y, z) = (−0.25, 0.72, 0.65). The largest shear coefficient of any cut is 4.9 pC/N in size, with the field along (x, y, z) = (−0.37, 0.00, 0.93), and the shear in a plane that contains the field. The hydrostatic coefficient, which is the polarisation that an equal pressure on all sides gives, is 1.2 pC/N in size. For a field along the polar axis, in whichever sense gives the larger result, the least of the three principal strain coefficients is −0.3 pC/N. That is no further from zero than its error of 0.8 pC/N, so its sign isn't settled.", "The crystal has no gap in r²SCAN, and a separate run found one of 0.36 eV in HSE06.", "The remaining notes are on the crystal's structure and ground state.", "The magnetic order is undecided, since the lowest states are too close to rank with confidence.", "The ground state's Fermi level lies about 0.3 eV above a gap of about 5.8 eV, with 1 electron between them for every 32 atoms. A functional without exact exchange, or a high symmetry, can spread out a carrier that the real crystal traps."]}, "run_times": {"this_property": ["PBEsol single point (32 atoms, 36 k-points, spin-polarised): 30 s on 4 vCPUs (AMD EPYC).", "PBEsol single point (32 atoms, 120 k-points, spin-polarised): 24 s on 16 vCPUs (AMD EPYC).", "PBEsol relaxation, 2 runs (32 atoms, 120 k-points, spin-polarised, 14 steps): 99 s to 2.0 min each on 16 vCPUs (AMD EPYC).", "PBEsol single point with band energies, 2 runs (32 atoms, 120 k-points, spin-polarised): 33 s (bands at 21 k-points) and 45 s (bands at 74 k-points) on 16 vCPUs (AMD EPYC).", "PBEsol DFPT Γ-point phonons, permittivity and Born charges with their ground state (32 atoms, 48 k-points, further k-points of its own for the field's response, spin-polarised): 3.2 min on 16 vCPUs (AMD EPYC).", "PBEsol single point with Berry-phase polarisation, 9 runs (32 atoms, 144 k-points, spin-polarised): 22 to 39 s each on 16 vCPUs (AMD EPYC), summing to 4.4 min.", "Together these used 3.5 vCPU-hours."]}}